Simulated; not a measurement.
{"formula": "Ni9Al2Si", "space_group": "P4/mmm", "property": "magnetic ground state among collinear orders", "method": {"name": "r²SCAN", "program": "dft", "known_error": "On metals of V to Ni other than oxides and halides in our tests, it told rightly whether a magnet has a net moment or is an antiferromagnet in 82 of 96, made strong magnets' net moments 14% too large on average, and gave moments to 13 of 22 that have no magnetic order. Its competing phases and elements may have used any of our builds. Put on one zero, their energies agreed within 0.13 meV per atom in nine of ten, but about one magnetic run in fifty ended in another state."}, "notes": ["The moments are spins alone, and a site's is that within a sphere whose radius is about 0.4 of its atom's shortest bond.", "A label such as Ni1 counts that element's sites, in the structure's order.", "Moments that are too large can reverse the polarisation's sign, as they do in iron.", "In our tests r²SCAN made most magnetic metals' net moments too large, a few by over half. A weak moment can be several times too large, and even a large one may not be real."], "caution": "Some of these results are doubtful; see the notes after them.", "values": {"magnetic_order": "ferromagnetic", "kind_of_order_is_decided_in_this_method": true, "net_moment_μB_per_formula_unit": 2.15, "magnetisation_T": 0.19, "site_moments_μB": {"Ni1": 0.22, "Ni2": 0.36, "Ni3": 0.33, "Ni4": 0.26, "Al": -0.03, "Si": -0.03}, "spin_polarisation_at_fermi_level_percent": -67, "list_of_orders": [{"order": "parallel spins", "energy_meV_per_magnetic_atom": 0}, {"order": "no moments", "energy_meV_per_magnetic_atom": 16.7}]}, "structure": {"cell": {"a": 3.507, "c": 10.514}, "sites": [["Ni", "1a", 0, 0, 0], ["Ni", "2e", 0, 0.5, 0.5], ["Ni", "2g", 0, 0, 0.3303], ["Ni", "4i", 0, 0.5, 0.161], ["Al", "2h", 0.5, 0.5, 0.3321], ["Si", "1c", 0.5, 0.5, 0]], "relaxed_in": "r²SCAN", "starting_structure": "a calculated one from the Alexandria database"}, "ground_state": {"method": "r²SCAN", "program": "dft", "energy_above_hull_meV_per_atom": 2}, "notes_on_the_results": {"notes": ["By their coarse meshes of k-points, the list's energies can be several meV off.", "The polarisation is averaged over about 0.1 eV, and is negative since it favours the minority spin.", "DFT often gives a metal weak moments that the real one lacks, so this one's may not be real.", "This is the lowest state found from seven collinear starts. The list's distances and energies, per Ni, are from rougher runs with fewer k-points, on the structure relaxed from parallel spins. With the full k-points, and relaxed only where that promised a gain, the best other state lies 16.5 meV per Ni higher."]}}